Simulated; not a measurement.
{"formula": "C16H15FO4", "space_group": "P-1", "property": "electric field gradients and quadrupole couplings", "method": {"name": "r²SCAN+rVV10", "program": "dft", "known_error": "In our tests on 74 crystals, 83 quadrupole couplings of various elements lay typically 10% from the measured ones, and within 25% four times in five, though small ones can be far off."}, "notes": ["The gradients are for atoms at rest. Vzz is the tensor's principal value of largest size. A coupling is the size of eQVzz/h, for the isotope's tabulated quadrupole moment Q (Stone, IAEA, INDC(NDS)-0833, 2021). A site's number counts its element's sites in the structure's order.", "Our tests had no ²H. Where water or a CH₃, NH₃ or NH₄ group turns, a measured coupling is an average, and can be far smaller.", "The remaining notes are on the crystal's structure and ground state.", "In a crystal of molecules, the gap in r²SCAN+rVV10 was typically 35 to 45% narrower than by G₀W₀ in our tests."], "caution": "Some of these results are doubtful; see the notes after them.", "values": {"sites": {"C1": {"Vzz_1e21_V_per_m2": 3.46, "asymmetry": 0.14}, "C2": {"Vzz_1e21_V_per_m2": 0.93, "asymmetry": 0.52}, "C3": {"Vzz_1e21_V_per_m2": 2.06, "asymmetry": 0.44}, "C4": {"Vzz_1e21_V_per_m2": 0.75, "asymmetry": 0.74}, "C5": {"Vzz_1e21_V_per_m2": -0.57, "asymmetry": 0.57}, "C6": {"Vzz_1e21_V_per_m2": 4.91, "asymmetry": 0.16}, "C7": {"Vzz_1e21_V_per_m2": 2.34, "asymmetry": 0.25}, "C8": {"Vzz_1e21_V_per_m2": 3.11, "asymmetry": 0.12}, "C9": {"Vzz_1e21_V_per_m2": -3.31, "asymmetry": 0.84}, "C10": {"Vzz_1e21_V_per_m2": -5.16, "asymmetry": 0.78}, "C11": {"Vzz_1e21_V_per_m2": -1.04, "asymmetry": 0.27}, "C12": {"Vzz_1e21_V_per_m2": 0.71, "asymmetry": 0.74}, "C13": {"Vzz_1e21_V_per_m2": 1.04, "asymmetry": 0.68}, "C14": {"Vzz_1e21_V_per_m2": -4.7, "asymmetry": 0.63}, "C15": {"Vzz_1e21_V_per_m2": 2.43, "asymmetry": 0.23}, "C16": {"Vzz_1e21_V_per_m2": -3.37, "asymmetry": 0.83}, "H1": {"Vzz_1e21_V_per_m2": 2.71, "asymmetry": 0.03, "isotope": "2H", "quadrupole_coupling_size_MHz": 0.187, "highest_NQR_line_MHz": 0.142}, "H2": {"Vzz_1e21_V_per_m2": 2.7, "asymmetry": 0.02, "isotope": "2H", "quadrupole_coupling_size_MHz": 0.186, "highest_NQR_line_MHz": 0.141}, "H3": {"Vzz_1e21_V_per_m2": 2.73, "asymmetry": 0.02, "isotope": "2H", "quadrupole_coupling_size_MHz": 0.189, "highest_NQR_line_MHz": 0.142}, "H4": {"Vzz_1e21_V_per_m2": 2.77, "asymmetry": 0.02, "isotope": "2H", "quadrupole_coupling_size_MHz": 0.191, "highest_NQR_line_MHz": 0.144}, "H5": {"Vzz_1e21_V_per_m2": 2.71, "asymmetry": 0.06, "isotope": "2H", "quadrupole_coupling_size_MHz": 0.188, "highest_NQR_line_MHz": 0.143}, "H6": {"Vzz_1e21_V_per_m2": 2.69, "asymmetry": 0.03, "isotope": "2H", "quadrupole_coupling_size_MHz": 0.186, "highest_NQR_line_MHz": 0.141}, "H7": {"Vzz_1e21_V_per_m2": 2.9, "asymmetry": 0.06, "isotope": "2H", "quadrupole_coupling_size_MHz": 0.2, "highest_NQR_line_MHz": 0.153}, "H8": {"Vzz_1e21_V_per_m2": 2.77, "asymmetry": 0.02, "isotope": "2H", "quadrupole_coupling_size_MHz": 0.192, "highest_NQR_line_MHz": 0.144}, "H9": {"Vzz_1e21_V_per_m2": 2.9, "asymmetry": 0.06, "isotope": "2H", "quadrupole_coupling_size_MHz": 0.201, "highest_NQR_line_MHz": 0.154}, "H10": {"Vzz_1e21_V_per_m2": 2.71, "asymmetry": 0.03, "isotope": "2H", "quadrupole_coupling_size_MHz": 0.187, "highest_NQR_line_MHz": 0.142}, "H11": {"Vzz_1e21_V_per_m2": 2.66, "asymmetry": 0.04, "isotope": "2H", "quadrupole_coupling_size_MHz": 0.184, "highest_NQR_line_MHz": 0.14}, "H12": {"Vzz_1e21_V_per_m2": 2.78, "asymmetry": 0.02, "isotope": "2H", "quadrupole_coupling_size_MHz": 0.192, "highest_NQR_line_MHz": 0.145}, "H13": {"Vzz_1e21_V_per_m2": 2.74, "asymmetry": 0.02, "isotope": "2H", "quadrupole_coupling_size_MHz": 0.19, "highest_NQR_line_MHz": 0.143}, "H14": {"Vzz_1e21_V_per_m2": 2.71, "asymmetry": 0.02, "isotope": "2H", "quadrupole_coupling_size_MHz": 0.187, "highest_NQR_line_MHz": 0.141}, "H15": {"Vzz_1e21_V_per_m2": 2.77, "asymmetry": 0.07, "isotope": "2H", "quadrupole_coupling_size_MHz": 0.192, "highest_NQR_line_MHz": 0.147}, "O1": {"Vzz_1e21_V_per_m2": -14.6, "asymmetry": 0.07, "Vzz_axis": "at 90° to its shortest bond (to C)", "isotope": "17O", "quadrupole_coupling_size_MHz": 9.06, "highest_NQR_line_MHz": 2.72}, "O2": {"Vzz_1e21_V_per_m2": 15.1, "asymmetry": 0.5, "Vzz_axis": "at 33° to its shortest bond (to C)", "isotope": "17O", "quadrupole_coupling_size_MHz": 9.34, "highest_NQR_line_MHz": 2.68}, "O3": {"Vzz_1e21_V_per_m2": 15.3, "asymmetry": 0.46, "Vzz_axis": "at 32° to its shortest bond (to C)", "isotope": "17O", "quadrupole_coupling_size_MHz": 9.49, "highest_NQR_line_MHz": 2.74}, "O4": {"Vzz_1e21_V_per_m2": -14.3, "asymmetry": 0.09, "Vzz_axis": "at 90° to its shortest bond (to C)", "isotope": "17O", "quadrupole_coupling_size_MHz": 8.87, "highest_NQR_line_MHz": 2.66}, "F": {"Vzz_1e21_V_per_m2": 27.0, "asymmetry": 0.23}}}, "structure": {"cell": {"a": 5.535, "b": 10.033, "c": 11.699, "alpha": 101.52, "beta": 89.64, "gamma": 90.93}, "sites": [["C", "2i", 0.0061, 0.2643, 0.048], ["C", "2i", 0.0229, 0.7996, 0.3139], ["C", "2i", 0.0118, 0.1795, 0.1302], ["C", "2i", 0.0422, 0.6461, 0.2717], ["C", "2i", 0.0345, 0.4301, 0.6331], ["C", "2i", 0.1737, 0.9241, 0.8734], ["C", "2i", 0.1833, 0.3632, 0.0477], ["C", "2i", 0.2059, 0.1931, 0.2087], ["C", "2i", 0.2119, 0.9286, 0.6601], ["C", "2i", 0.2296, 0.1611, 0.6419], ["C", "2i", 0.2494, 0.9842, 0.7851], ["C", "2i", 0.2901, 0.3915, 0.5906], ["C", "2i", 0.3134, 0.2378, 0.5499], ["C", "2i", 0.3697, 0.373, 0.1273], ["C", "2i", 0.3865, 0.2897, 0.2081], ["C", "2i", 0.4075, 0.1062, 0.8131], ["H", "2i", 0.075, 0.8532, 0.2446], ["H", "2i", 0.0907, 0.5963, 0.4404], ["H", "2i", 0.0247, 0.5401, 0.6653], ["H", "2i", 0.0728, 0.3865, 0.8048], ["H", "2i", 0.1411, 0.7473, 0.0142], ["H", "2i", 0.1445, 0.8341, 0.3875], ["H", "2i", 0.1828, 0.4306, 0.9863], ["H", "2i", 0.2282, 0.6237, 0.2437], ["H", "2i", 0.219, 0.1242, 0.2688], ["H", "2i", 0.1969, 0.2033, 0.4744], ["H", "2i", 0.2577, 0.9618, 0.9578], ["H", "2i", 0.339, 0.4403, 0.518], ["H", "2i", 0.4196, 0.4279, 0.6606], ["H", "2i", 0.4988, 0.2095, 0.525], ["H", "2i", 0.5392, 0.2993, 0.2669], ["O", "2i", 0.1865, 0.8088, 0.6173], ["O", "2i", 0.2365, 0.0185, 0.5889], ["O", "2i", 0.4054, 0.1886, 0.735], ["O", "2i", 0.4616, 0.8658, 0.1026], ["F", "2i", 0.4551, 0.533, 0.8747]], "relaxed_in": "r²SCAN+rVV10", "starting_structure": "a measured one from the Crystallography Open Database"}, "ground_state": {"method": "r²SCAN+rVV10", "program": "dft", "energy_above_hull_meV_per_atom": 205, "magnetic_order": "none"}, "notes_on_the_results": {"notes": ["By Löwdin's projections, O1's p orbital along the axis of Vzz holds 1.81 electrons, and the two across it 1.47 each on average; O2's p orbital along the axis of Vzz holds 1.27 electrons, and the two across it 1.71 each on average; O3's p orbital along the axis of Vzz holds 1.27 electrons, and the two across it 1.71 each on average. These counts move charge from anions to cations, so they compare only between sites with like neighbours, and to about 0.03 electron. In our tests such counts followed large changes of a gradient, but not always those of about 10%.", "Where the asymmetry is near 1, Vzz's sign and axis say little.", "The remaining notes are on the crystal's structure and ground state.", "Its volume ends 7% smaller than in the measured structure from which it began. The calculation leaves out thermal and zero-point expansion."]}, "run_times": {"this_property": ["r²SCAN+rVV10 single point with electric field gradients (72 atoms, 72 k-points): 25 s on 16 vCPUs (AMD EPYC).", "r²SCAN+rVV10 single point (72 atoms, 72 k-points): 1.7 min on 16 vCPUs (Intel Xeon).", "Together these used 34 vCPU-minutes."]}}